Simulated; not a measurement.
{"material": "amorphous SiO₂/largely crystalline HfO₂ with an oxide layer of 50% Al and 50% Ca, at 3.6×10¹⁴ cations/cm²", "family": "thinner and thicker dipole layers between amorphous silica and largely crystalline hafnia", "design": {"dopant": "Al", "codopant": "Ca", "share": 50, "cations": 4}, "added_cations_1e14_per_cm2": {"Al": 1.81, "Ca": 1.81}, "method": "Learned potentials made this structure. NEP89 quenched the two films, and PET-MAD relaxed them, and then, with every mass set to 25 u, melted the middle of the stack at 5000 K, held it at 3200 K for 4.5 ps, cooled it to 1400 K in 9 ps and then to 100 K, and relaxed it. r²SCAN at 500 eV (PAW, Γ point, dipole correction) then relaxed it for up to 12 steps, towards 0.12 eV/Å. Atoms tagged 0 stayed where the potentials put them, and those tagged 2 moved as one body. The undoped stacks' and crystalline oxides' values were calculated beforehand in the DFT code, with the same PAW files. A threshold shift is the vacuum step of a blank, which is the same stack with a layer of HfO₂, less this stack's. The blank's layer has as many cations as this one. What HSE06 adds to the blank is taken from a blank with eight. No cell was tested for whether bonds still join the silica to the hafnia.", "check_against_measurements": "At this dose the method failed its check. With La, Al and Y, mean shifts from the blank were 0.165 V off, where predicting no shift gives 0.166, though the three came out in the measured order. From the stack with no layer, which wasn't the check's zero, they were 0.05 V off. The measured values were interpolated or scaled from other doses, and the other elements and quantities are unchecked at this one. Measured with Al alone, in other stacks: +40 mV for each 10¹⁴/cm² (Suarez-Segovia et al., IEEE Electron Device Letters), and +0.12 V for 0.56 nm of its oxide (Zheng et al., IEEE Transactions on Electron Devices, 2022). No measured shift was compared for Ca.", "limits": "There is no silicon channel, gate metal or fixed charge, and the layer was put at the interface by hand. The potentials have no explicit long-range electrostatics. PET-MAD's energies favour large dipoles more than r²SCAN's do, so it probably exaggerates differences between layers. The slab's free faces can set its gap. The melt's height is fixed by an assumed volume for each oxide, which the added thickness mostly repeats.", "note": "This is one small glass. Its step scatters from glass to glass by 0.6 to 1.2 V, depending on the layer, so only the mean of many is a prediction. A state's shares are as the DFT code divides it among the atoms, and another division would give other shares.", "zero_of_the_shifts": "The blank only adds HfO₂ to HfO₂, which should shift nothing, yet its vacuum step lies 0.21 ± 0.05 V from that of the stack with no layer, for an unknown cause. So the zero of these shifts is unsure by about that much, and those from the blank were mostly more negative than the measured ones.", "threshold_shift_of_all_cells_V": {"mean": -0.305, "standard_error": 0.076, "cells": 128, "mean_from_the_stack_with_no_layer": -0.091}, "r2SCAN": {"vacuum_step_hafnia_less_silica_eV": -0.931, "slab_gap_eV": 4.039, "highest_filled_state_shares": {"O": 0.94, "Si": 0.0, "Hf": 0.06, "Al": 0.0, "Ca": 0.0}, "lowest_empty_state_shares": {"O": 0.41, "Si": 0.01, "Hf": 0.57, "Al": 0.0, "Ca": 0.01}, "threshold_shift_V": -0.938, "largest_force_left_eV_per_angstrom": 0.094, "dopants": {"Al": {"effective_coordination_number": 3.95, "oxygen_bond_angstrom": 1.764, "share_of_its_oxygens_on_Si": 0.5, "share_of_its_oxygens_on_Hf": 0.62}, "Ca": {"effective_coordination_number": 4.78, "oxygen_bond_angstrom": 2.394, "share_of_its_oxygens_on_Si": 0.5, "share_of_its_oxygens_on_Hf": 0.8}}, "Si_O_Si_bridges": 42, "oxygens_on_one_Si": 12, "O_O_bonds": 0}, "structure_from_the_learned_potentials": {"cell_angstrom": [10.5, 10.5, 27.0], "elements": "O O O O Si O O Si Si Si O O Si O O O O Si Si O O O O O Si Si O Si O O O O O Si Si Si O Si Si Si Si O O O O O O Si O O O O O O O O O O Si Si Si O O Si O O Si O O O Si O O O Hf O O Hf O O O Hf O O Hf O Hf Hf O O O O Hf Hf Hf O O O Hf Hf O O O O O O O Hf Hf Hf Hf O O Hf Hf O O O O Hf O O Hf Hf O Hf O Hf O O O Hf O O O O O O Hf O O O O O O Al O Ca O O Al O Ca", "tags": "010010111110011101101110100110101000000001110010011010100001000001101110212112121222212221121112211222222211111112221111121121121212121222221211111111111", "positions_angstrom": [[6.782, 2.084, 7.316], [9.144, 8.46, 10.686], [2.41, 1.189, 8.113], [6.141, 0.869, 5.076], [0.909, 6.229, 12.144], [6.708, 7.78, 6.345], [5.655, 5.565, 11.628], [9.25, 1.005, 11.642], [10.334, 5.284, 9.604], [4.3, 9.711, 11.455], [1.46, 3.038, 12.372], [4.824, 8.987, 5.197], [7.979, 6.825, 6.763], [6.271, 2.862, 11.571], [4.636, 6.348, 9.409], [0.952, 6.137, 10.505], [10.348, 5.186, 7.998], [2.534, 0.322, 9.54], [8.382, 7.42, 9.716], [9.706, 1.882, 7.719], [1.852, 0.969, 10.836], [6.832, 7.495, 10.124], [8.91, 5.913, 10.044], [5.014, 4.557, 7.513], [6.353, 1.266, 11.29], [10.426, 5.354, 6.383], [1.465, 5.712, 5.931], [0.041, 3.588, 11.84], [2.009, 9.321, 9.196], [2.702, 5.34, 8.209], [10.444, 3.792, 10.242], [10.083, 3.88, 5.826], [9.483, 2.464, 12.298], [9.359, 0.531, 8.553], [7.016, 2.098, 5.703], [4.957, 0.007, 5.805], [5.346, 5.989, 5.255], [6.513, 0.741, 8.173], [1.21, 9.049, 7.837], [5.143, 7.518, 5.864], [9.977, 2.309, 6.172], [4.75, 8.146, 11.426], [7.72, 0.645, 11.89], [2.29, 5.866, 12.934], [9.336, 6.486, 5.887], [7.905, 10.429, 8.192], [4.034, 10.367, 10.004], [2.366, 6.455, 7.082], [0.948, 1.643, 5.837], [5.311, 0.322, 12.099], [6.235, 1.144, 9.696], [7.331, 5.355, 6.952], [10.2, 10.433, 12.464], [8.602, 1.874, 5.363], [4.256, 3.897, 10.13], [1.222, 7.476, 7.627], [6.362, 3.542, 5.303], [3.753, 7.246, 6.728], [2.174, 0.802, 6.517], [5.464, 6.885, 10.674], [5.979, 4.816, 6.233], [10.334, 9.829, 8.112], [5.356, 10.391, 7.402], [4.13, 4.898, 8.83], [1.809, 9.721, 6.489], [3.041, 9.712, 12.478], [5.116, 4.023, 11.572], [3.577, 0.885, 5.697], [9.542, 0.966, 10.08], [4.379, 3.651, 12.98], [7.267, 8.284, 14.761], [8.545, 7.534, 8.083], [7.57, 5.573, 20.097], [9.345, 1.568, 18.276], [2.318, 6.692, 20.394], [3.846, 7.097, 16.127], [6.186, 4.23, 16.978], [9.32, 1.441, 20.395], [9.23, 9.405, 17.466], [7.568, 8.1, 19.905], [3.957, 4.649, 15.453], [4.068, 4.109, 21.494], [4.06, 2.852, 19.911], [5.819, 8.065, 21.857], [2.318, 1.444, 20.395], [7.746, 7.109, 15.928], [5.82, 6.691, 20.389], [4.068, 9.358, 21.492], [2.321, 5.258, 21.924], [7.064, 1.986, 15.942], [1.246, 4.472, 15.323], [0.566, 8.099, 19.908], [7.615, 8.237, 17.758], [2.414, 0.796, 16.167], [0.61, 3.022, 17.802], [5.822, 5.257, 21.917], [0.567, 2.85, 19.913], [5.939, 9.391, 18.143], [5.766, 0.411, 16.736], [5.82, 1.441, 20.394], [9.32, 2.814, 21.865], [2.316, 8.066, 21.863], [5.819, 0.005, 21.92], [2.32, 0.007, 21.921], [4.068, 0.326, 20.101], [7.568, 2.849, 19.909], [5.824, 6.899, 17.893], [2.547, 3.949, 13.867], [7.584, 2.972, 17.731], [5.718, 6.114, 15.821], [4.201, 8.249, 17.822], [9.289, 3.979, 17.226], [6.121, 1.566, 18.289], [0.569, 9.354, 21.492], [7.57, 9.354, 21.49], [9.32, 0.004, 21.922], [0.778, 6.943, 16.125], [3.893, 9.859, 16.679], [0.425, 1.611, 16.248], [1.72, 0.712, 12.908], [9.239, 6.969, 18.275], [7.57, 0.324, 20.103], [2.346, 5.665, 16.569], [5.618, 3.259, 15.227], [9.318, 8.062, 21.86], [0.442, 8.044, 17.779], [2.352, 7.198, 18.232], [7.571, 4.107, 21.49], [4.405, 1.692, 15.904], [9.318, 5.256, 21.919], [2.442, 1.963, 14.351], [0.57, 4.106, 21.496], [2.14, 1.654, 18.124], [5.818, 2.817, 21.862], [1.708, 10.083, 14.609], [0.57, 0.323, 20.102], [0.571, 5.571, 20.103], [2.318, 2.816, 21.867], [9.321, 6.69, 20.39], [4.06, 8.101, 19.907], [1.901, 4.492, 18.0], [4.068, 5.575, 20.102], [1.179, 9.827, 17.297], [10.314, 5.037, 12.606], [8.352, 8.451, 13.609], [10.196, 0.355, 17.271], [5.818, 7.645, 14.438], [2.61, 8.116, 14.101], [0.463, 7.666, 12.74], [6.586, 4.842, 14.545], [9.566, 8.687, 12.368], [7.06, 9.537, 15.805], [9.543, 5.45, 15.517]]}, "structure_after_r2SCAN": {"cell_angstrom": [10.5, 10.5, 27.0], "elements": "O O O O Si O O Si Si Si O O Si O O O O Si Si O O O O O Si Si O Si O O O O O Si Si Si O Si Si Si Si O O O O O O Si O O O O O O O O O O Si Si Si O O Si O O Si O O O Si O O O Hf O O Hf O O O Hf O O Hf O Hf Hf O O O O Hf Hf Hf O O O Hf Hf O O O O O O O Hf Hf Hf Hf O O Hf Hf O O O O Hf O O Hf Hf O Hf O Hf O O O Hf O O O O O O Hf O O O O O O Al O Ca O O Al O Ca", "tags": "010010111110011101101110100110101000000001110010011010100001000001101110212112121222212221121112211222222211111112221111121121121212121222221211111111111", "positions_angstrom": [[6.782, 2.084, 7.316], [9.223, 8.519, 10.532], [2.41, 1.189, 8.113], [6.141, 0.869, 5.076], [0.883, 6.216, 12.072], [6.708, 7.78, 6.345], [5.704, 5.551, 11.548], [9.173, 1.034, 11.625], [10.265, 5.268, 9.589], [4.28, 9.683, 11.396], [1.315, 3.052, 12.321], [4.824, 8.987, 5.197], [7.979, 6.825, 6.763], [6.293, 2.848, 11.568], [4.658, 6.351, 9.372], [0.93, 6.076, 10.449], [10.348, 5.186, 7.998], [2.566, 0.312, 9.503], [8.382, 7.447, 9.694], [9.706, 1.882, 7.719], [1.886, 1.018, 10.757], [6.843, 7.561, 10.125], [8.867, 5.934, 10.047], [5.014, 4.557, 7.513], [6.317, 1.249, 11.275], [10.426, 5.354, 6.383], [1.465, 5.712, 5.931], [-0.103, 3.61, 11.83], [2.011, 9.315, 9.193], [2.702, 5.34, 8.209], [10.29, 3.784, 10.234], [10.083, 3.88, 5.826], [9.327, 2.5, 12.295], [9.359, 0.531, 8.553], [7.016, 2.098, 5.703], [4.957, 0.007, 5.805], [5.346, 5.989, 5.255], [6.513, 0.741, 8.173], [1.21, 9.049, 7.837], [5.143, 7.518, 5.864], [9.977, 2.309, 6.172], [4.729, 8.125, 11.377], [7.666, 0.597, 11.874], [2.245, 5.817, 12.859], [9.336, 6.486, 5.887], [7.905, 10.429, 8.192], [4.062, 10.336, 9.935], [2.366, 6.455, 7.082], [0.948, 1.643, 5.837], [5.256, 0.315, 12.069], [6.213, 1.158, 9.684], [7.331, 5.355, 6.952], [10.168, 10.471, 12.38], [8.602, 1.874, 5.363], [4.268, 3.879, 10.099], [1.222, 7.476, 7.627], [6.362, 3.542, 5.303], [3.753, 7.246, 6.728], [2.174, 0.802, 6.517], [5.486, 6.892, 10.635], [5.979, 4.816, 6.233], [10.334, 9.829, 8.112], [5.356, 10.391, 7.402], [4.13, 4.898, 8.83], [1.809, 9.721, 6.489], [2.984, 9.678, 12.345], [5.152, 4.023, 11.507], [3.577, 0.885, 5.697], [9.49, 1.017, 10.07], [4.363, 3.633, 12.869], [7.258, 8.296, 14.432], [8.545, 7.534, 8.083], [7.596, 5.679, 19.699], [9.371, 1.654, 17.872], [2.344, 6.798, 19.996], [3.888, 7.135, 15.806], [6.25, 4.296, 16.614], [9.346, 1.546, 19.997], [9.275, 9.475, 17.031], [7.594, 8.205, 19.507], [3.951, 4.666, 15.234], [4.094, 4.214, 21.096], [4.086, 2.958, 19.512], [5.844, 8.171, 21.458], [2.344, 1.549, 19.997], [7.748, 7.136, 15.593], [5.846, 6.796, 19.99], [4.093, 9.463, 21.094], [2.347, 5.364, 21.525], [7.115, 2.034, 15.555], [1.247, 4.338, 15.287], [0.591, 8.204, 19.509], [7.657, 8.317, 17.382], [2.478, 0.839, 15.92], [0.655, 3.161, 17.354], [5.847, 5.362, 21.519], [0.592, 2.955, 19.514], [5.982, 9.473, 17.771], [5.822, 0.477, 16.36], [5.845, 1.547, 19.995], [9.345, 2.919, 21.467], [2.342, 8.171, 21.465], [5.844, 0.111, 21.522], [2.345, 0.113, 21.523], [4.094, 0.432, 19.703], [7.594, 2.955, 19.511], [5.865, 6.974, 17.555], [2.524, 3.915, 13.747], [7.641, 3.028, 17.353], [5.731, 6.137, 15.499], [4.261, 8.323, 17.46], [9.316, 4.086, 16.876], [6.167, 1.64, 17.901], [0.594, 9.46, 21.094], [7.595, 9.459, 21.092], [9.345, 0.109, 21.524], [0.876, 6.988, 15.75], [3.948, 9.898, 16.288], [0.464, 1.665, 15.869], [1.686, 0.703, 12.778], [9.282, 7.059, 17.872], [7.595, 0.43, 19.705], [2.411, 5.698, 16.345], [5.65, 3.291, 14.88], [9.344, 8.168, 21.462], [0.479, 8.126, 17.395], [2.385, 7.285, 17.863], [7.596, 4.213, 21.092], [4.455, 1.767, 15.617], [9.344, 5.362, 21.521], [2.544, 1.929, 14.104], [0.595, 4.211, 21.098], [2.184, 1.781, 17.74], [5.844, 2.922, 21.463], [1.642, 10.079, 14.434], [0.595, 0.428, 19.704], [0.597, 5.677, 19.705], [2.343, 2.922, 21.469], [9.347, 6.796, 19.992], [4.086, 8.207, 19.509], [1.981, 4.586, 17.807], [4.094, 5.681, 19.704], [1.227, 9.923, 17.048], [10.232, 5.085, 12.585], [8.37, 8.406, 13.313], [10.235, 0.434, 16.901], [5.819, 7.67, 14.103], [2.559, 8.118, 13.98], [0.5, 7.687, 12.6], [6.553, 4.894, 14.176], [9.638, 8.726, 12.199], [7.089, 9.577, 15.431], [9.574, 5.554, 15.194]]}, "run_times": ["melt and quench of 2 cells with the learned potential PET-MAD, 64 runs (153 atoms): 3,004 to 7,152 s each on 4 vCPUs (AMD EPYC).", "r²SCAN relaxation, 128 runs (153 atoms): 80 to 699 s each on 16 vCPUs (AMD EPYC, Intel Xeon).", "HSE06 single point, 4 runs (153 atoms): 375 to 753 s each on 16 vCPUs (AMD EPYC, Intel Xeon)."]}